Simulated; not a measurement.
{"formula": "BaZrO3", "space_group": "Pm-3m", "property": "the elastic constants, and the bulk, shear and Young's moduli", "method": {"name": "small strains, starting from the crystal as relaxed in revPBE", "program": "our DFT code", "run_in": "revPBE", "as_run": ["Our DFT code strained the relaxed crystal, in revPBE."], "in_general": "The cell is strained slightly along each independent direction, its atoms are relaxed, and the elastic constants are read from the stresses, in the ground state's own method and magnetic order. The moduli are Hill's means for a dense polycrystal at 0 K. They say how a perfect crystal gives at first, and nothing of when it yields or breaks. Our DFT code, VASP or ABINIT gives the forces and stresses, and our own scripts fit the constants to them. Outside our DFT code they also relax the atoms, and they correct VASP's stress for its cutoff."}, "notes": ["Our DFT code strained the relaxed crystal, in revPBE."], "structure": {"cell": {"a": 4.252}, "sites": [["Ba", "1a", 0, 0, 0], ["Zr", "1b", 0.5, 0.5, 0.5], ["O", "3c", 0, 0.5, 0.5]], "relaxed_in": "revPBE", "starting_structure": "a measured one from the Crystallography Open Database"}, "values": {"bulk_modulus_in_GPa": 141, "shear_modulus_in_GPa": 88, "Young's_modulus_in_GPa": 219}, "notes_on_the_results": {"notes": ["Elastic constants in GPa (atoms relaxed under strains of about 1%): C₁₁ = 273, C₁₂ = 75.9, C₄₄ = 82.0.", "A polycrystal, by Hill's mean: bulk modulus 141 GPa, shear modulus 88.2 GPa, Young's modulus 219 GPa, Poisson's ratio 0.24."]}, "run_times": {"this_calculation": ["Our DFT code, revPBE relaxation in a fixed cell for the elastic constants, 2 runs (5 atoms, 256 k-points, 1 step): 3 s each on 4 vCPUs (Intel Xeon)."]}}